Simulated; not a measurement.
{"formula": "C8H22I6N2Pb", "space_group": "P2_1/c", "property": "Bader charges", "method": {"name": "r²SCAN+rVV10, with Bader's analysis of the density", "program": "our DFT code", "known_error": "In our tests on over 100 crystals, our DFT code's and VASP's mean charges of an element differed by 0.01 e in the median, and by about 0.3 e at most, in perchlorates, where our DFT code's match a calculation with all the electrons."}, "notes": ["Sites are numbered by element in the order of the structure's list, and are given only where an element's atoms differ by 0.05 e or more.", "A Bader charge is not an oxidation state: in a salt it's usually smaller, and in an alloy it also counts how the atoms share the space.", "Our own script averages the atoms' charges, and gives any maximum of the density on a bond between two like atoms of a non-metal or metalloid to those atoms.", "The values leave out spin–orbit coupling.", "The remaining notes are on the crystal's structure and ground state.", "Without spin–orbit coupling, the gap in r²SCAN+rVV10 of a halide of Tl or Pb is typically about 10% too narrow.", "With spin–orbit coupling a gap in r²SCAN+rVV10 is usually too narrow, so it needn't be nearer the real one than the gap without."], "caution": "The crystal's structure or ground state is in some doubt; see the notes after the results.", "values": {"mean_charges_e": {"N": -1.12, "H": 0.16, "Pb": 1.0, "C": 0.04, "I": -0.42}, "charges_of_unlike_sites_e": {"H1": 0.46, "H2": 0.46, "H3": 0.46, "H4": 0.02, "H5": 0.06, "H6": 0.02, "H7": 0.07, "H8": 0.05, "H9": 0.02, "H10": 0.08, "H11": 0.02, "C1": 0.27, "C2": 0.01, "C3": 0.04, "C4": -0.17, "I1": -0.6, "I2": -0.63, "I3": -0.02}, "mean_basin_volumes_Å3": {"N": 13.2, "H": 5.8, "Pb": 26.5, "C": 8.7, "I": 51.3}}, "structure": {"cell": {"a": 15.336, "b": 8.115, "c": 9.062, "beta": 92.04}, "sites": [["N", "4e", 0.1743, 0.0124, 0.4208], ["H", "4e", 0.126, 0.5421, 0.98], ["H", "4e", 0.1564, 0.0114, 0.3102], ["H", "4e", 0.1785, 0.1348, 0.4529], ["H", "4e", 0.2493, 0.6309, 0.1762], ["H", "4e", 0.2505, 0.7007, 0.9132], ["H", "4e", 0.2856, 0.0707, 0.6421], ["H", "4e", 0.3054, 0.514, 0.8723], ["H", "4e", 0.3854, 0.6877, 0.3558], ["H", "4e", 0.3944, 0.7401, 0.0902], ["H", "4e", 0.4035, 0.0266, 0.8303], ["H", "4e", 0.4269, 0.5349, 0.0569], ["Pb", "2a", 0, 0, 0], ["C", "4e", 0.2599, 0.5723, 0.9462], ["C", "4e", 0.2912, 0.5578, 0.1062], ["C", "4e", 0.3864, 0.6123, 0.1259], ["C", "4e", 0.4151, 0.5958, 0.2863], ["I", "4e", 0.039, 0.6777, 0.193], ["I", "4e", 0.2062, 0.0672, 0.0323], ["I", "4e", 0.4459, 0.1302, 0.1754]], "relaxed_in": "r²SCAN+rVV10", "starting_structure": "a measured one from the Crystallography Open Database"}, "ground_state": {"method": "r²SCAN+rVV10", "program": "our DFT code", "energy_above_hull_meV_per_atom": 59, "magnetic_order": "none"}, "notes_on_the_results": {"notes": ["The remaining notes are on the crystal's structure and ground state.", "The ground state's band edges weren't searched for again with spin–orbit coupling, so its gap with that may be too wide."]}, "run_times": {"this_property": ["Our DFT code, r²SCAN+rVV10 single point with Bader charges (78 atoms, 36 k-points): 51 s on 16 vCPUs (AMD EPYC)."]}}